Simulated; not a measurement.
{"formula": "PdRh5Te8", "space_group": "F-43m", "property": "plasma frequency and Fermi velocity", "method": {"name": "r²SCAN", "program": "The DFT code and BoltzTraP2 26.3.1", "known_error": "In our tests on 28 metals, its plasma frequencies missed the measured ones by 13% in the median and were mostly too high, most of all in the magnets Fe and FeSn, at 1.7 and 2.6 times the measured."}, "notes": ["BoltzTraP2 interpolated the bands from 413 irreducible k-points. The sums over the Fermi surface are at 300 K, without spin–orbit coupling. The plasma frequency is Drude's, unscreened. All electrons are taken to have one mean free path λ, which isn't calculated. Correlations that make electrons heavier are left out."], "structure": {"cell": {"a": 11.028}, "sites": [["Pd", "4a", 0, 0, 0], ["Rh", "4c", 0.25, 0.25, 0.25], ["Rh", "16e", 0.6253, 0.6253, 0.6253], ["Te", "16e", 0.3832, 0.3832, 0.3832], ["Te", "16e", 0.864, 0.864, 0.864]], "relaxed_in": "r²SCAN", "starting_structure": "a calculated one from the Alexandria database"}, "values": {"plasma_frequency_eV": 2.29, "rms_fermi_velocity_1e5_m_per_s": 2.86, "resistivity_times_mean_free_path_1e-16_ohm_m2": 31.4}, "ground_state": {"method": "r²SCAN", "program": "dft", "energy_above_hull_meV_per_atom": 0, "magnetic_order": "none"}, "notes_on_the_results": {"notes": ["On their own k-mesh, these sums have 0.59 states per eV and atom at the Fermi level."]}, "run_times": {"this_property": ["r²SCAN single point with band energies, 2 runs (14 atoms, 5×5×5 k-mesh): 22 s (bands at 16 k-points) and 33 s (bands at 35 k-points) on 4 vCPUs (AMD EPYC).", "r²SCAN single point with band energies, 7 runs (14 atoms, 5×5×5 k-mesh): from 22 s (bands at 72 k-points) to 1.7 min (bands at 320 k-points) on 16 vCPUs (AMD EPYC), summing to 7.2 min.", "BoltzTraP2, band interpolation and Boltzmann transport, 5 runs (14 atoms, 6 bands): from 2 s (16 irreducible k-points) to 7 s (413 irreducible k-points) on 4 vCPUs (AMD EPYC), summing to 19 s.", "Together these used 2.0 vCPU-hours."]}}